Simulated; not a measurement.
{"formula": "BiSb7Te12", "space_group": "C2/m", "property": "point defect", "of": {"defect": "interstitial H"}, "method": {"name": "HSE06 supercell at one k-point, with the atoms held where r²SCAN+rVV10 left them after a search in PBEsol, and corrected for its size", "program": "VASP 6.6.1, with our DFT code for the band gap and the permittivities, our DFT code for the step to the valence-band top, and pydefect 0.10.1 for the correction", "known_error": "Hydrogen's levels were 0.09 eV from measured ones on average in eight semiconductors. Any check of this hybrid's levels against measurement, here or in the notes, used r²SCAN's step from the supercell's highest filled level to the valence-band top. None was repeated with the hybrid's own step, which is used here. That step is calculated in our DFT code, and is taken to be the same in VASP."}, "notes": ["Only its likeliest places were calculated, so a lower one may have been missed. Only the nearest neighbours are listed, so longer bonds may be left out.", "The remaining notes are on the crystal's structure and ground state.", "The ground state's band edges weren't searched for again with spin–orbit coupling, so its gap with that may be too wide. The ground state's two gaps alone don't show whether spin–orbit coupling has inverted the bands.", "Without spin–orbit coupling, the gap in r²SCAN+rVV10 of a compound of Pb, Bi or Po can be far wider than the real one, as it is in PbTe and Bi₂Te₃.", "With spin–orbit coupling a gap in r²SCAN+rVV10 is usually too narrow, unless the bands are inverted, so it needn't be nearer the real one than the gap without."], "values": {"host_band_gap_eV": 0.48, "stable_charges": [1, -1], "transition_levels": [{"charges": "+1/-1", "above_valence_band_eV": 0.37, "below_conduction_band_eV": 0.12}]}, "structure": {"cell": {"a": 14.898, "b": 17.192, "c": 11.474, "beta": 115.62}, "sites": [["Bi", "4i", 0.1035, 0, 0.8066], ["Sb", "4i", 0.3949, 0, 0.1879], ["Sb", "8j", 0.1004, 0.2498, 0.8055], ["Sb", "8j", 0.146, 0.375, 0.1919], ["Sb", "8j", 0.1477, 0.1257, 0.1908], ["Te", "2a", 0, 0, 0], ["Te", "2b", 0, 0.5, 0], ["Te", "4g", 0, 0.2499, 0], ["Te", "4i", 0.2198, 0, 0.6411], ["Te", "4i", 0.2852, 0, 0.3531], ["Te", "8j", 0.0341, 0.3754, 0.3547], ["Te", "8j", 0.0393, 0.1284, 0.3591], ["Te", "8j", 0.215, 0.2503, 0.6455], ["Te", "8j", 0.2491, 0.3741, -0.0004]], "relaxed_in": "r²SCAN+rVV10", "starting_structure": "an ordered model of a disordered alloy, made by putting other elements into a structure from the Materials Project or the Crystallography Open Database and relaxing it with the learned potential PET-OMat"}, "ground_state": {"method": "r²SCAN+rVV10", "program": "our DFT code", "energy_above_hull_meV_per_atom": 0, "magnetic_order": "none"}, "notes_on_the_results": {"notes": ["Charges from +1 to −1 were calculated, in a supercell of 80 atoms whose images lie 13.7 Å apart. There, at one mean-value k-point, away from Γ, VASP relaxed twelve defect structures with PBEsol, and then, with r²SCAN+rVV10, the best at each charge that the defect held. A relaxation stops, often at its first step in the second functional, once it is predicted to gain under 4 meV more in the first or 8 meV in the second, and that gain is counted. One that runs out of steps may have up to 50 meV left. The size correction (after Kumagai and Oba) uses a static permittivity of 24 to over 200 by axis, from our DFT code's perturbation theory with r²SCAN. That functional gives this crystal a direct gap of only 0.34 eV, so the permittivity is a rough one, from a coarse k-mesh that avoids the points of high symmetry.", "VASP then ran HSE06 on two of the defect's structures and on the perfect cell, with the atoms held. Those are the states that were stable in r²SCAN or might become so, and the hybrid hasn't tested any other charge. The valence-band top is the perfect cell's highest level, moved by HSE06's own step from its k-point to the true top, and the gap of 0.5 eV is HSE06's by our DFT code. These values leave out spin–orbit coupling, which narrows the ground state's gap by 0.14 eV. The step from the perfect cell's highest filled level to the valence-band top is 0.26 eV, by two HSE06 runs in our DFT code on r²SCAN+rVV10's structures: the perfect supercell at its one k-point, and the crystal's own cell on a k-mesh. Having only one k-point shifts that level, usually downwards through the exact exchange, and counting the step from it cancels that error.", "As the Fermi level rises through the gap, the defect's charge goes from +1 to −1. (+1/−1) lies 0.37 eV above the valence-band top and 0.12 eV below the conduction-band bottom. It takes more than one electron at once (negative U), and there the charge 0 lies 0.12 eV higher by a hydrogen-like estimate.", "Counting from the valence-band top, the study from r²SCAN+rVV10's energies, in the same gap, has (+1/−1) at 0.34 eV.", "At a charge of +1, it has 2 Te at 1.82 to 2.10 Å. At a charge of −1, it has 2 Sb at 1.98 Å."]}, "run_times": {"this_property": ["Our DFT code, r²SCAN single point (40 atoms, 8 k-points): 31 s on 4 vCPUs (Intel Xeon).", "Our DFT code, r²SCAN single point (40 atoms, 36 k-points): 30 s on 16 vCPUs (AMD EPYC).", "Our DFT code, r²SCAN single point with band energies, 4 runs (40 atoms, 3×3×3 k-mesh): from 37 s (bands at 30 k-points) to 77 s (bands at 59 k-points) on 16 vCPUs (AMD EPYC), summing to 3.2 min.", "Our DFT code, r²SCAN single point with band energies (40 atoms, 18 k-points, bands at 4 k-points): 75 s on 4 vCPUs (Intel Xeon 6975P-C).", "Our DFT code, HSE06 single point with band energies (40 atoms, 4 k-points, bands at 5 k-points): 10 min on 32 vCPUs (AMD EPYC).", "Our DFT code, r²SCAN DFPT permittivity and Born charges with their ground state (40 atoms, 9 k-points): 3.4 min on one H100 GPU.", "Our DFT code, r²SCAN DFPT Γ-point phonons with their ground state (40 atoms, 9 k-points): 11 s on one H100 GPU.", "pydefect, finite-size charge corrections, 15 runs: 2 to 4 s each on 4 vCPUs, summing to 41 s.", "Our DFT code, HSE06 single point of the perfect supercell for the step to the valence-band top (80 atoms, 1 k-point): 28 s on 16 vCPUs (Intel Xeon).", "Our DFT code, HSE06 single point with band edges for the step to the valence-band top (40 atoms, 27 k-points): 86 s on 16 vCPUs (Intel Xeon).", "Its runs, timed or not, include those on the perfect crystal, and the semilocal search for the defect's structures."]}}